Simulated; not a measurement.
{"material": "amorphous SiO₂/largely crystalline HfO₂ with an oxide layer of 75% W and 25% Na", "family": "dipole layers between amorphous silica and largely crystalline hafnia", "design": {"dopant": "W", "codopant": "Na", "share": 25}, "added_cations_1e14_per_cm2": {"Na": 1.81, "W": 5.44}, "method": "Learned potentials made this structure. NEP89 quenched the two films, and PET-MAD relaxed them, and then, with every mass set to 25 u, melted the middle of the stack at 5000 K, held it at 3200 K for 4.5 ps, cooled it to 1400 K in 9 ps and then to 100 K, and relaxed it. r²SCAN at 500 eV (PAW, Γ point, dipole correction) then relaxed it for up to 12 steps, towards 0.12 eV/Å. Atoms tagged 0 stayed where the potentials put them, and those tagged 2 moved as one body. The undoped stacks' and crystalline oxides' values were calculated beforehand in the DFT code, with the same PAW files. A threshold shift is the vacuum step of a blank, which is the same stack with a layer of HfO₂, less this stack's.", "check_against_measurements": "This method missed its check: for six elements, differences between mean shifts were 0.32 V off, where 0.25 was allowed and predicting no change gives 0.44. That supports a large change's direction, and not its size. The other quantities are unchecked. No measured shift was compared for Na. No measured shift was compared for W.", "limits": "There is no silicon channel, gate metal or fixed charge, and the layer was put at the interface by hand. The potentials have no explicit long-range electrostatics. PET-MAD's energies favour large dipoles more than r²SCAN's do, so it probably exaggerates differences between layers. The slab's free faces can set its gap. The melt's height is fixed by an assumed volume for each oxide, which the added thickness mostly repeats.", "note": "This is one small glass. Its step scatters from glass to glass by 0.6 to 1.2 V, depending on the layer, so only the mean of many is a prediction. A state's shares are as the DFT code divides it among the atoms, and another division would give other shares.", "zero_of_the_shifts": "The blank only adds HfO₂ to HfO₂, which should shift nothing, yet its vacuum step lies 0.26 ± 0.05 V from that of the stack with no layer, for an unknown cause. So the zero of these shifts is unsure by about that much, and those from the blank were mostly more negative than the measured ones.", "threshold_shift_of_all_cells_V": {"mean": -0.614, "standard_error": 0.08, "cells": 126, "mean_from_the_stack_with_no_layer": -0.355}, "r2SCAN": {"vacuum_step_hafnia_less_silica_eV": -0.617, "slab_gap_eV": 3.37, "highest_filled_state_shares": {"Si": 0.0, "O": 0.95, "Hf": 0.05, "W": 0.0, "Na": 0.0}, "lowest_empty_state_shares": {"Si": 0.0, "O": 0.39, "Hf": 0.03, "W": 0.58, "Na": 0.0}, "threshold_shift_V": -0.802, "largest_force_left_eV_per_angstrom": 0.093, "dopants": {"Na": {"effective_coordination_number": 4.99, "oxygen_bond_angstrom": 2.435, "share_of_its_oxygens_on_Si": 0.09, "share_of_its_oxygens_on_Hf": 0.27}, "W": {"effective_coordination_number": 4.15, "oxygen_bond_angstrom": 1.812, "share_of_its_oxygens_on_Si": 0.08, "share_of_its_oxygens_on_Hf": 0.42}}, "Si_O_Si_bridges": 47, "oxygens_on_one_Si": 2, "O_O_bonds": 0}, "structure_from_the_learned_potentials": {"cell_angstrom": [10.5, 10.5, 30.0], "elements": "Si O O Si Si Si Si O O Si Si O Si O O O O O O Si O O Si O O O O Si O Si O Si O O O O O O Si O O O Si O Si O Si Si O Si O Si Si O O Si O O O O O O O Si O Si O O O O O O O O O Hf Hf Hf O O O Hf O Hf O Hf O Hf Hf Hf O O O Hf O O Hf Hf O O Hf Hf O O O Hf O O Hf O O Hf O O O O O Hf Hf O O Hf O O Hf O O Hf Hf O O O O O O O O O O O Hf O O O O W Na O O W O O O O O O O O O W O O O Na W O O W O O W", "tags": "000110000011010101110110011001011111011101001111100011011110010010101010121212222212222122112112112121211122111211212122112212222111211211211122111111111111111111111111111", "positions_angstrom": [[0.76, 0.581, 5.831], [4.452, 4.374, 7.997], [8.65, 3.185, 6.72], [3.531, 3.601, 12.097], [0.388, 5.288, 9.533], [4.683, 7.5, 6.53], [5.706, 1.906, 5.923], [0.191, 9.733, 6.538], [2.17, 0.05, 5.178], [8.631, 1.666, 6.131], [5.889, 6.9, 10.357], [4.311, 6.642, 10.041], [9.533, 9.768, 7.68], [7.67, 3.238, 19.018], [4.379, 6.017, 5.918], [10.199, 4.381, 13.199], [1.183, 1.844, 6.756], [1.424, 0.554, 10.964], [10.249, 6.731, 9.987], [7.875, 1.56, 11.766], [5.341, 3.475, 5.659], [5.585, 10.216, 9.422], [6.484, 4.221, 11.992], [3.704, 10.429, 7.433], [3.813, 7.754, 7.886], [4.079, 10.217, 11.522], [0.777, 4.44, 10.846], [9.352, 4.511, 7.324], [2.787, 3.875, 6.02], [0.938, 4.997, 12.365], [4.206, 8.718, 5.54], [8.811, 3.689, 13.678], [10.286, 10.012, 9.092], [7.534, 4.57, 13.174], [8.545, 2.167, 13.135], [6.722, 0.373, 11.777], [7.197, 1.58, 5.381], [5.984, 8.332, 11.165], [3.584, 3.402, 9.059], [6.359, 5.582, 11.157], [8.646, 0.603, 7.373], [3.626, 4.018, 10.538], [1.56, 3.396, 6.968], [2.054, 3.38, 8.513], [2.998, 7.066, 9.175], [2.4, 4.479, 12.858], [0.694, 7.63, 10.991], [2.731, 0.518, 11.948], [2.082, 8.023, 10.171], [7.62, 7.162, 7.679], [9.89, 1.242, 5.138], [4.726, 0.668, 8.464], [5.612, 9.913, 11.036], [3.165, 2.035, 12.318], [8.622, 8.436, 7.676], [10.437, 10.419, 10.647], [6.964, 6.94, 9.14], [3.956, 1.827, 9.325], [5.017, 3.927, 12.682], [9.582, 4.357, 8.92], [0.354, 4.46, 6.689], [10.437, 8.986, 11.451], [4.675, 0.869, 5.204], [4.265, 4.461, 6.373], [9.18, 0.9, 11.01], [3.661, 10.243, 5.808], [1.852, 5.891, 8.836], [8.454, 5.859, 7.095], [0.96, 6.638, 12.273], [5.608, 1.663, 7.54], [7.067, 2.898, 11.184], [6.298, 7.531, 6.792], [4.952, 5.096, 21.202], [6.609, 1.55, 24.86], [4.512, 5.985, 18.877], [5.17, 1.549, 23.334], [6.212, 1.536, 19.508], [10.426, 5.044, 23.33], [6.283, 10.298, 23.047], [9.053, 5.043, 24.798], [3.757, 6.804, 22.855], [10.421, 1.548, 23.331], [7.603, 8.582, 20.985], [5.168, 8.55, 23.34], [3.755, 10.302, 22.852], [7.756, 10.297, 24.432], [9.015, 3.288, 22.847], [3.666, 6.782, 20.692], [7.759, 6.796, 24.432], [7.759, 3.293, 24.43], [4.208, 3.271, 16.41], [2.372, 5.127, 20.638], [3.797, 8.554, 24.812], [0.836, 1.331, 19.371], [7.651, 4.941, 20.833], [9.009, 6.798, 22.848], [3.545, 10.145, 20.629], [8.733, 10.273, 20.729], [1.357, 8.549, 24.859], [10.143, 5.092, 21.166], [2.506, 6.798, 24.437], [8.894, 3.266, 20.756], [6.292, 3.297, 23.039], [10.181, 1.397, 21.162], [0.786, 9.701, 15.941], [3.666, 3.377, 20.749], [1.042, 3.296, 23.039], [6.614, 5.045, 24.86], [0.857, 8.535, 19.611], [2.216, 10.252, 13.329], [1.304, 1.804, 17.405], [2.508, 3.296, 24.433], [0.37, 1.512, 14.528], [10.12, 8.611, 21.222], [1.035, 6.798, 23.046], [4.99, 8.542, 21.254], [1.033, 10.299, 23.046], [8.617, 6.788, 20.763], [2.504, 10.3, 24.436], [9.049, 8.548, 24.802], [10.076, 10.166, 19.137], [6.14, 8.675, 19.447], [3.799, 1.549, 24.808], [3.764, 3.295, 22.851], [6.274, 4.947, 19.236], [6.284, 6.799, 23.049], [1.362, 5.046, 24.859], [10.42, 8.549, 23.332], [5.175, 5.046, 23.335], [8.737, 3.863, 15.283], [9.782, 4.787, 17.703], [7.351, 9.274, 15.85], [9.005, 10.299, 22.845], [7.656, 1.57, 20.948], [4.917, 1.583, 21.218], [6.609, 8.548, 24.862], [4.934, 10.487, 19.254], [6.056, 1.445, 17.284], [1.356, 1.552, 24.861], [7.391, 10.271, 19.108], [0.727, 5.159, 19.357], [8.954, 2.033, 17.209], [3.802, 5.047, 24.804], [9.049, 1.543, 24.805], [2.456, 1.775, 20.483], [5.691, 8.773, 15.726], [9.052, 10.309, 16.912], [6.866, 4.659, 17.204], [3.755, 5.936, 16.379], [1.577, 0.388, 14.955], [10.072, 6.892, 19.327], [6.16, 2.471, 14.723], [5.015, 3.237, 19.265], [5.04, 10.457, 15.067], [2.06, 10.152, 19.232], [2.254, 4.132, 18.279], [1.46, 4.022, 15.595], [3.021, 1.402, 15.623], [7.1, 6.837, 19.311], [8.502, 3.72, 17.117], [3.589, 8.64, 16.387], [4.002, 8.275, 19.208], [2.274, 8.322, 21.02], [5.576, 5.119, 15.159], [3.61, 7.229, 17.53], [1.925, 6.998, 18.41], [5.648, 7.521, 14.541], [2.348, 3.18, 16.766], [5.68, 7.914, 17.406], [0.024, 3.239, 19.507], [5.116, 1.679, 15.82]]}, "structure_after_r2SCAN": {"cell_angstrom": [10.5, 10.5, 30.0], "elements": "Si O O Si Si Si Si O O Si Si O Si O O O O O O Si O O Si O O O O Si O Si O Si O O O O O O Si O O O Si O Si O Si Si O Si O Si Si O O Si O O O O O O O Si O Si O O O O O O O O O Hf Hf Hf O O O Hf O Hf O Hf O Hf Hf Hf O O O Hf O O Hf Hf O O Hf Hf O O O Hf O O Hf O O Hf O O O O O Hf Hf O O Hf O O Hf O O Hf Hf O O O O O O O O O O O Hf O O O O W Na O O W O O O O O O O O O W O O O Na W O O W O O W", "tags": "000110000011010101110110011001011111011101001111100011011110010010101010121212222212222122112112112121211122111211212122112212222111211211211122111111111111111111111111111", "positions_angstrom": [[0.76, 0.581, 5.831], [4.452, 4.374, 7.997], [8.65, 3.185, 6.72], [3.595, 3.562, 12.095], [0.405, 5.271, 9.544], [4.683, 7.5, 6.53], [5.706, 1.906, 5.923], [0.191, 9.733, 6.538], [2.17, 0.05, 5.178], [8.631, 1.666, 6.131], [5.937, 6.859, 10.379], [4.366, 6.61, 10.026], [9.533, 9.768, 7.68], [8.135, 2.954, 19.088], [4.379, 6.017, 5.918], [10.284, 4.316, 13.231], [1.183, 1.844, 6.756], [1.492, 0.501, 10.934], [10.278, 6.715, 9.999], [7.964, 1.53, 11.756], [5.341, 3.475, 5.659], [5.626, 10.215, 9.385], [6.568, 4.18, 12.034], [3.704, 10.429, 7.433], [3.813, 7.754, 7.886], [4.156, 10.217, 11.473], [0.794, 4.414, 10.848], [9.352, 4.511, 7.324], [2.787, 3.875, 6.02], [0.993, 4.955, 12.374], [4.206, 8.718, 5.54], [8.915, 3.594, 13.727], [10.316, 9.983, 9.076], [7.609, 4.47, 13.249], [8.669, 2.091, 13.124], [6.804, 0.347, 11.735], [7.197, 1.58, 5.381], [6.036, 8.316, 11.14], [3.589, 3.398, 9.062], [6.417, 5.566, 11.226], [8.646, 0.603, 7.373], [3.669, 4.005, 10.537], [1.56, 3.396, 6.968], [2.054, 3.38, 8.513], [3.033, 7.038, 9.188], [2.475, 4.469, 12.832], [0.732, 7.595, 11.011], [2.796, 0.48, 11.921], [2.129, 7.982, 10.201], [7.62, 7.162, 7.679], [9.89, 1.242, 5.138], [4.726, 0.668, 8.464], [5.682, 9.898, 10.999], [3.185, 2.005, 12.298], [8.622, 8.436, 7.676], [10.498, 10.383, 10.632], [6.993, 6.888, 9.143], [3.95, 1.818, 9.318], [5.097, 3.823, 12.671], [9.582, 4.357, 8.92], [0.354, 4.46, 6.689], [10.483, 8.961, 11.446], [4.675, 0.869, 5.204], [4.265, 4.461, 6.373], [9.253, 0.876, 10.977], [3.661, 10.243, 5.808], [1.876, 5.873, 8.841], [8.454, 5.859, 7.095], [0.983, 6.597, 12.287], [5.608, 1.663, 7.54], [7.178, 2.887, 11.196], [6.298, 7.531, 6.792], [5.415, 4.829, 21.318], [7.086, 1.272, 24.982], [4.953, 5.715, 18.979], [5.648, 1.271, 23.457], [6.667, 1.267, 19.594], [10.904, 4.766, 23.452], [6.761, 10.02, 23.17], [9.531, 4.765, 24.921], [4.235, 6.526, 22.977], [10.898, 1.27, 23.454], [8.07, 8.322, 21.09], [5.646, 8.272, 23.462], [4.233, 10.024, 22.974], [8.234, 10.019, 24.554], [9.493, 3.011, 22.969], [4.128, 6.504, 20.822], [8.236, 6.518, 24.555], [8.237, 3.016, 24.552], [4.59, 3.005, 16.536], [2.841, 4.835, 20.692], [4.275, 8.276, 24.934], [1.304, 1.073, 19.48], [8.116, 4.645, 20.941], [9.487, 6.521, 22.97], [4.032, 9.847, 20.754], [9.197, 10.006, 20.844], [1.834, 8.271, 24.982], [10.604, 4.809, 21.288], [2.984, 6.521, 24.559], [9.357, 2.986, 20.865], [6.77, 3.019, 23.161], [10.654, 1.131, 21.269], [1.177, 9.484, 15.964], [4.15, 3.099, 20.895], [1.52, 3.018, 23.162], [7.092, 4.767, 24.982], [1.317, 8.271, 19.742], [2.349, 10.157, 13.284], [1.796, 1.534, 17.502], [2.986, 3.018, 24.556], [0.584, 1.329, 14.682], [10.584, 8.348, 21.343], [1.513, 6.52, 23.168], [5.466, 8.273, 21.376], [1.511, 10.022, 23.168], [9.068, 6.51, 20.897], [2.982, 10.022, 24.558], [9.527, 8.271, 24.925], [10.539, 9.905, 19.242], [6.609, 8.402, 19.548], [4.277, 1.271, 24.931], [4.242, 3.017, 22.973], [6.717, 4.677, 19.355], [6.762, 6.522, 23.171], [1.84, 4.768, 24.982], [10.898, 8.271, 23.454], [5.653, 4.768, 23.458], [8.906, 3.683, 15.334], [10.182, 4.536, 17.759], [7.753, 9.051, 15.946], [9.483, 10.021, 22.968], [8.116, 1.301, 21.04], [5.388, 1.304, 21.328], [7.087, 8.27, 24.985], [5.4, 10.214, 19.368], [6.43, 1.208, 17.323], [1.834, 1.274, 24.983], [7.857, 10.002, 19.197], [1.155, 4.9, 19.463], [9.403, 1.81, 17.216], [4.28, 4.77, 24.927], [9.527, 1.265, 24.927], [2.911, 1.565, 20.565], [6.106, 8.507, 15.849], [9.432, 10.051, 17.069], [7.248, 4.427, 17.355], [4.152, 5.689, 16.474], [1.852, 0.235, 14.984], [10.514, 6.625, 19.46], [6.406, 2.219, 14.716], [5.466, 2.968, 19.387], [5.413, 10.169, 15.167], [2.523, 9.889, 19.402], [2.581, 4.009, 18.236], [1.853, 3.703, 15.56], [3.382, 1.206, 15.547], [7.551, 6.56, 19.452], [8.887, 3.477, 17.2], [4.064, 8.395, 16.556], [4.469, 8.001, 19.349], [2.736, 8.026, 21.144], [6.033, 4.89, 15.348], [4.058, 6.953, 17.66], [2.366, 6.773, 18.515], [6.08, 7.26, 14.661], [2.733, 2.963, 16.81], [6.145, 7.629, 17.519], [0.462, 2.972, 19.586], [5.446, 1.406, 15.872]]}, "run_times": ["melt and quench of 2 cells with the learned potential PET-MAD, 64 runs (171 atoms): 2,325 to 6,696 s each on 4 vCPUs (AMD EPYC, Intel Xeon).", "r²SCAN relaxation, 127 runs (171 atoms): 141 to 1,203 s each on 16 vCPUs (AMD EPYC, Intel Xeon).", "HSE06 single point, 4 runs (171 atoms): 728 to 1,085 s each on 16 vCPUs (AMD EPYC, Intel Xeon)."]}